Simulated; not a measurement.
{"formula": "Li3N", "space_group": "P6/mmm", "property": "how the gap and the moments change with volume and pressure", "method": {"name": "a calculation under pressure, starting from the crystal as relaxed in RPBE", "program": "our DFT code", "run_in": "RPBE", "as_run": ["Our DFT code calculated the response to pressure, in RPBE."], "in_general": "The crystal is held at 2% less and more volume, or 1% if its gap is narrow, with its shape and atoms relaxed, in the ground state's own method and magnetic order. The gap is that method's own, and not a hybrid's. No slope counts where the two sides differ widely, as when another band edge or spin state takes over. Our DFT code or VASP gives each cell's forces, stress, moments and levels. Our DFT code relaxes the atoms, and our own scripts do so for VASP, whose stress they correct for its cutoff. They also choose the cells and take differences."}, "notes": ["Our DFT code calculated the response to pressure, in RPBE."], "structure": {"cell": {"a": 3.685, "c": 3.909}, "sites": [["Li", "1a", 0, 0, 0], ["Li", "2d", "1/3", "2/3", 0.5], ["N", "1b", 0, 0, 0.5]], "relaxed_in": "RPBE", "starting_structure": "a measured one from the Crystallography Open Database"}, "values": {"gap's_slope_with_the_logarithm_of_the_volume_in_eV": -2.57, "gap's_slope_with_pressure_in_meV_per_GPa": 52.1, "least_direct_gap's_slope_with_the_logarithm_of_the_volume_in_eV": -2.8, "growth_of_the_moments_for_1%_more_volume_in_%": null, "bulk_modulus_under_hydrostatic_pressure_in_GPa": 49}, "notes_on_the_results": {"notes": ["Under pressure: with 2% less and more volume (steps of 0.02 in ln V), and the shape and atoms relaxed, the pressure changes by +1.02 and −0.95 GPa, which is a bulk modulus of 49.4 GPa. Each 1% of volume changes a by 0.33% and c by 0.34%.", "The RPBE gap changes by +52 meV when squeezed and by −51 meV when stretched, so dE/d ln V is −2.57 eV and dE/dP is 52.1 meV per GPa.", "The least direct gap changes by +56 meV when squeezed and by −56 meV when stretched, so its dE/d ln V is −2.80 eV and its dE/dP is 56.7 meV per GPa."]}, "run_times": {"this_calculation": ["Our DFT code, RPBE relaxation in a fixed cell, 5 runs (4 atoms, 10×10×10 k-mesh, 1 step): 1 to 3 s each on 4 vCPUs (AMD EPYC), summing to 7 s.", "Our DFT code, RPBE single point with band energies, 3 runs (4 atoms, bands at 58 k-points): from 1 s (294 k-points) to 1 s (648 k-points) on 4 vCPUs (AMD EPYC), summing to 3 s.", "Together these used 40 vCPU-seconds."]}}